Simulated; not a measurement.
{"material": "amorphous SiO₂/largely crystalline HfO₂ with an oxide layer of 75% Pb and 25% Sm", "family": "dipole layers between amorphous silica and largely crystalline hafnia", "design": {"dopant": "Pb", "codopant": "Sm", "share": 25}, "added_cations_1e14_per_cm2": {"Pb": 5.44, "Sm": 1.81}, "method": "Learned potentials made this structure. NEP89 quenched the two films, and PET-MAD relaxed them, and then, with every mass set to 25 u, melted the middle of the stack at 5000 K, held it at 3200 K for 4.5 ps, cooled it to 1400 K in 9 ps and then to 100 K, and relaxed it. r²SCAN in our DFT code at 500 eV (PAW, Γ point, dipole correction) then relaxed it for up to 12 steps, towards 0.12 eV/Å. Atoms tagged 0 stayed where the potentials put them, and those tagged 2 moved as one body. The undoped stacks' and crystalline oxides' values were calculated beforehand in our DFT code, with the same PAW files. A threshold shift is the vacuum step of a blank, which is the same stack with a layer of HfO₂, less this stack's. The learned potential is poor for open 4f shells, so it melted Y in place of Sm, and only the DFT relaxation tells the two apart. There Sm is trivalent, with its 4f electrons held in the core, so their levels are left out of the gap.", "check_against_measurements": "This method missed its check: for six elements, differences between mean shifts were 0.32 V off, where 0.25 was allowed and predicting no change gives 0.44. That supports a large change's direction, and not its size. The other quantities are unchecked. No measured shift was compared for Pb. No measured shift was compared for Sm.", "limits": "There is no silicon channel, gate metal or fixed charge, and the layer was put at the interface by hand. The potentials have no explicit long-range electrostatics. PET-MAD's energies favour large dipoles more than r²SCAN's do, so it probably exaggerates differences between layers. The slab's free faces can set its gap. The melt's height is fixed by an assumed volume for each oxide, which the added thickness mostly repeats.", "note": "This is one small glass. Its step scatters from glass to glass by 0.6 to 1.2 V, depending on the layer, so only the mean of many is a prediction. A state's shares are as our DFT code divides it among the atoms, and another division would give other shares.", "caution": "Some of these results are doubtful; see the notes after them.", "zero_of_the_shifts": "The blank only adds HfO₂ to HfO₂, which should shift nothing, yet its vacuum step lies 0.26 ± 0.05 V from that of the stack with no layer, for an unknown cause. So the zero of these shifts is unsure by about that much, and those from the blank were mostly more negative than the measured ones.", "threshold_shift_of_all_cells_V": {"mean": -0.701, "standard_error": 0.072, "cells": 126, "mean_from_the_stack_with_no_layer": -0.436}, "r2SCAN": {"vacuum_step_hafnia_less_silica_eV": -0.152, "slab_gap_eV": 2.931, "highest_filled_state_shares": {"Si": 0.0, "O": 0.96, "Hf": 0.04, "Pb": 0.0, "Sm": 0.0}, "lowest_empty_state_shares": {"Si": 0.02, "O": 0.37, "Hf": 0.01, "Pb": 0.59, "Sm": 0.0}, "threshold_shift_V": -1.464, "largest_force_left_eV_per_angstrom": 0.069, "dopants": {"Pb": {"effective_coordination_number": 3.38, "oxygen_bond_angstrom": 2.362, "share_of_its_oxygens_on_Si": 0.63, "share_of_its_oxygens_on_Hf": 0.47}, "Sm": {"effective_coordination_number": 5.73, "oxygen_bond_angstrom": 2.341, "share_of_its_oxygens_on_Si": 0.7, "share_of_its_oxygens_on_Hf": 0.4}}, "Si_O_Si_bridges": 41, "oxygens_on_one_Si": 14, "O_O_bonds": 0}, "structure_from_the_learned_potentials": {"cell_angstrom": [10.5, 10.5, 30.0], "elements": "Si O Si O O O O O O Si O O O O Si Si O Si O Si O O O O Si O Si Si O O Si O O Si Si Si O O O Si O Si O O O Si Si Si Si O O O O O O O O O O O Si Si O O Si O O Si O O O O Hf O O O O O O O O O O O Hf Hf Hf O Hf O O O O O Hf Hf O O Hf O Hf O O O Hf O O O O Hf Hf O O Hf O O O O Hf Hf O O Hf Hf O O Hf O O Hf O O O Hf Hf O O O Hf O Hf O Hf O O Pb O Sm O O O O Pb O O Pb Pb Pb Pb O Sm", "tags": "11101010110010101110000110000110000010011010110111100110111000100001110011112122211211121222111221212222121122212221211121121112211112211221222211111111111111111", "positions_angstrom": [[6.268, 9.832, 11.024], [10.351, 0.812, 10.434], [3.415, 9.016, 16.726], [9.895, 1.526, 6.422], [5.977, 2.844, 12.647], [2.95, 8.216, 5.699], [2.886, 2.37, 13.256], [3.954, 6.67, 9.124], [8.192, 2.463, 13.91], [9.77, 2.661, 14.301], [7.539, 0.433, 5.653], [5.524, 9.154, 5.624], [0.99, 6.726, 15.426], [8.316, 4.594, 8.065], [7.316, 8.377, 13.47], [4.426, 3.384, 8.947], [5.712, 0.838, 10.905], [7.236, 4.367, 9.256], [1.757, 2.496, 10.794], [0.412, 2.685, 6.964], [1.203, 8.597, 7.611], [1.874, 0.763, 8.589], [1.94, 2.366, 6.548], [7.367, 5.644, 10.243], [6.987, 5.884, 11.808], [10.326, 4.081, 6.399], [7.068, 9.426, 6.094], [8.041, 10.284, 8.694], [0.317, 2.795, 8.593], [5.3, 8.746, 10.323], [1.656, 2.967, 12.347], [9.375, 7.399, 7.645], [2.1, 6.208, 7.194], [9.219, 7.242, 6.027], [4.06, 9.236, 6.354], [2.875, 1.327, 7.399], [1.89, 4.57, 12.557], [3.12, 4.274, 8.619], [8.546, 5.795, 5.702], [7.107, 3.621, 13.597], [6.422, 9.493, 12.589], [1.636, 7.568, 6.421], [5.417, 5.743, 12.118], [5.764, 4.244, 8.594], [7.827, 4.751, 12.68], [5.962, 2.412, 11.071], [8.265, 1.59, 6.53], [4.088, 8.263, 9.354], [1.494, 7.615, 10.602], [4.573, 3.089, 10.545], [7.712, 9.913, 10.245], [0.289, 7.352, 5.494], [3.415, 0.221, 6.355], [7.664, 7.288, 12.264], [2.707, 8.622, 10.144], [9.588, 9.929, 8.358], [6.176, 4.295, 14.72], [7.235, 3.03, 10.266], [8.643, 9.026, 14.032], [7.849, 1.303, 8.109], [10.303, 8.498, 8.408], [2.657, 5.803, 8.668], [1.594, 6.164, 9.852], [7.112, 9.356, 7.726], [8.732, 4.411, 6.521], [4.313, 8.902, 7.905], [8.168, 8.371, 5.493], [0.917, 1.671, 9.636], [1.372, 7.695, 12.19], [0.067, 8.204, 9.997], [4.19, 2.051, 8.045], [7.878, 3.098, 6.028], [9.618, 4.861, 20.136], [4.095, 3.052, 21.084], [1.776, 6.535, 18.104], [4.356, 9.842, 17.746], [0.738, 4.232, 24.506], [1.725, 4.026, 16.54], [4.24, 4.232, 24.506], [0.74, 9.481, 24.507], [9.492, 1.822, 22.497], [7.981, 5.811, 20.819], [4.279, 5.878, 20.773], [7.74, 9.48, 24.506], [6.148, 6.111, 20.08], [2.55, 5.85, 16.351], [3.27, 3.033, 17.695], [4.241, 9.48, 24.506], [10.226, 3.658, 17.014], [5.991, 9.798, 22.687], [5.988, 1.824, 22.497], [9.491, 9.797, 22.686], [5.362, 2.383, 18.248], [0.48, 2.349, 18.264], [1.313, 0.52, 18.341], [2.489, 8.33, 24.077], [4.237, 7.04, 24.444], [3.735, 5.998, 14.572], [9.491, 3.081, 24.079], [4.599, 0.343, 20.809], [4.24, 5.665, 22.976], [7.742, 4.231, 24.507], [7.742, 7.039, 24.447], [4.242, 1.79, 24.453], [6.896, 3.673, 18.118], [2.49, 4.549, 22.688], [8.256, 2.882, 16.832], [9.816, 5.248, 18.147], [9.491, 4.545, 22.684], [5.99, 3.08, 24.08], [9.491, 8.329, 24.078], [7.647, 0.979, 20.753], [0.74, 7.039, 24.45], [4.242, 0.418, 22.981], [2.484, 7.076, 22.493], [2.888, 1.523, 19.141], [0.741, 1.79, 24.452], [3.922, 7.451, 16.793], [4.524, 9.27, 19.623], [2.471, 6.352, 20.011], [2.492, 1.828, 22.498], [0.714, 5.909, 20.804], [9.475, 1.592, 20.2], [2.49, 3.082, 24.081], [0.867, 0.759, 20.568], [0.225, 3.295, 20.751], [2.185, 2.67, 20.619], [5.992, 4.548, 22.688], [5.991, 7.073, 22.495], [5.628, 2.123, 20.482], [2.459, 1.403, 16.683], [3.542, 9.435, 15.157], [2.884, 8.299, 19.878], [7.742, 0.415, 22.979], [0.74, 5.667, 22.977], [9.74, 0.198, 18.488], [6.603, 5.656, 17.982], [7.74, 1.789, 24.449], [0.742, 0.418, 22.98], [8.576, 3.216, 19.343], [7.742, 5.664, 22.977], [9.494, 7.073, 22.495], [5.99, 8.33, 24.076], [2.491, 9.801, 22.689], [6.264, 7.701, 14.515], [0.134, 6.024, 13.414], [4.237, 4.616, 16.849], [5.65, 6.145, 15.996], [6.308, 4.0, 20.003], [9.975, 4.117, 14.966], [5.978, 7.996, 19.564], [1.823, 9.302, 17.206], [8.414, 0.591, 16.619], [10.172, 1.568, 15.446], [0.206, 2.464, 12.976], [1.983, 0.642, 14.698], [4.027, 7.995, 13.41], [10.08, 9.832, 12.03], [10.499, 7.598, 17.28], [2.58, 4.198, 19.24], [4.112, 4.346, 13.196]]}, "structure_after_r2SCAN": {"cell_angstrom": [10.5, 10.5, 30.0], "elements": "Si O Si O O O O O O Si O O O O Si Si O Si O Si O O O O Si O Si Si O O Si O O Si Si Si O O O Si O Si O O O Si Si Si Si O O O O O O O O O O O Si Si O O Si O O Si O O O O Hf O O O O O O O O O O O Hf Hf Hf O Hf O O O O O Hf Hf O O Hf O Hf O O O Hf O O O O Hf Hf O O Hf O O O O Hf Hf O O Hf Hf O O Hf O O Hf O O O Hf Hf O O O Hf O Hf O Hf O O Pb O Sm O O O O Pb O O Pb Pb Pb Pb O Sm", "tags": "11101010110010101110000110000110000010011010110111100110111000100001110011112122211211121222111221212222121122212221211121121112211112211221222211111111111111111", "positions_angstrom": [[6.277, 9.806, 10.987], [10.342, 0.795, 10.422], [3.62, 8.841, 16.696], [9.895, 1.526, 6.422], [6.126, 2.737, 12.597], [2.95, 8.216, 5.699], [2.985, 2.192, 13.165], [3.954, 6.67, 9.124], [8.346, 2.334, 13.822], [9.911, 2.491, 14.255], [7.539, 0.433, 5.653], [5.524, 9.154, 5.624], [1.117, 6.52, 15.442], [8.316, 4.594, 8.065], [7.433, 8.379, 13.38], [4.426, 3.384, 8.947], [5.698, 0.802, 10.839], [7.243, 4.351, 9.247], [1.817, 2.447, 10.742], [0.412, 2.685, 6.964], [1.203, 8.597, 7.611], [1.874, 0.763, 8.589], [1.94, 2.366, 6.548], [7.42, 5.614, 10.231], [7.11, 5.841, 11.809], [10.326, 4.081, 6.399], [7.068, 9.426, 6.094], [8.041, 10.284, 8.694], [0.317, 2.795, 8.593], [5.295, 8.723, 10.308], [1.753, 2.846, 12.312], [9.375, 7.399, 7.645], [2.1, 6.208, 7.194], [9.219, 7.242, 6.027], [4.06, 9.236, 6.354], [2.875, 1.327, 7.399], [1.96, 4.441, 12.58], [3.12, 4.274, 8.619], [8.546, 5.795, 5.702], [7.273, 3.506, 13.536], [6.463, 9.454, 12.54], [1.636, 7.568, 6.421], [5.55, 5.706, 12.144], [5.764, 4.244, 8.594], [7.958, 4.677, 12.637], [6.008, 2.361, 11.021], [8.265, 1.59, 6.53], [4.074, 8.26, 9.353], [1.48, 7.59, 10.599], [4.617, 3.083, 10.546], [7.712, 9.896, 10.225], [0.289, 7.352, 5.494], [3.415, 0.221, 6.355], [7.793, 7.254, 12.219], [2.688, 8.607, 10.131], [9.588, 9.929, 8.358], [6.37, 4.146, 14.693], [7.264, 2.991, 10.209], [8.759, 9.106, 13.86], [7.849, 1.303, 8.109], [10.303, 8.498, 8.408], [2.657, 5.803, 8.668], [1.592, 6.14, 9.846], [7.112, 9.356, 7.726], [8.732, 4.411, 6.521], [4.313, 8.902, 7.905], [8.168, 8.371, 5.493], [0.905, 1.653, 9.626], [1.394, 7.625, 12.186], [0.068, 8.189, 9.988], [4.19, 2.051, 8.045], [7.878, 3.098, 6.028], [9.872, 4.558, 20.1], [4.375, 2.765, 21.063], [1.99, 6.314, 18.108], [4.592, 9.65, 17.702], [0.996, 3.893, 24.425], [1.929, 3.829, 16.473], [4.498, 3.894, 24.425], [0.998, 9.143, 24.426], [9.75, 1.484, 22.416], [8.236, 5.505, 20.757], [4.54, 5.576, 20.711], [7.998, 9.142, 24.425], [6.406, 5.836, 20.051], [2.721, 5.676, 16.334], [3.502, 2.829, 17.628], [4.499, 9.142, 24.425], [10.452, 3.428, 16.965], [6.249, 9.459, 22.606], [6.246, 1.486, 22.416], [9.749, 9.459, 22.605], [5.574, 2.166, 18.142], [0.717, 2.116, 18.181], [1.556, 0.295, 18.303], [2.747, 7.992, 23.996], [4.495, 6.702, 24.363], [3.876, 5.934, 14.563], [9.749, 2.742, 23.998], [4.85, 0.046, 20.721], [4.498, 5.327, 22.895], [8.0, 3.893, 24.426], [8.001, 6.7, 24.366], [4.5, 1.452, 24.373], [7.13, 3.417, 18.065], [2.748, 4.211, 22.607], [8.487, 2.628, 16.77], [10.057, 5.005, 18.108], [9.749, 4.206, 22.603], [6.248, 2.742, 23.999], [9.749, 7.991, 23.997], [7.894, 0.688, 20.65], [0.998, 6.7, 24.37], [4.5, 0.08, 22.9], [2.742, 6.738, 22.412], [3.128, 1.328, 19.068], [0.999, 1.452, 24.371], [4.097, 7.277, 16.799], [4.822, 8.978, 19.536], [2.73, 6.088, 20.003], [2.75, 1.49, 22.418], [0.964, 5.611, 20.743], [9.724, 1.311, 20.131], [2.748, 2.744, 24.0], [1.128, 0.468, 20.466], [0.486, 2.991, 20.688], [2.469, 2.424, 20.585], [6.25, 4.21, 22.608], [6.249, 6.735, 22.414], [5.886, 1.835, 20.42], [2.693, 1.2, 16.603], [3.754, 9.272, 15.133], [3.199, 8.02, 19.823], [8.0, 0.077, 22.898], [0.998, 5.329, 22.896], [9.983, -0.034, 18.399], [6.87, 5.395, 17.964], [7.998, 1.45, 24.368], [1.0, 0.079, 22.899], [8.825, 2.941, 19.278], [8.001, 5.326, 22.896], [9.752, 6.735, 22.414], [6.248, 7.992, 23.996], [2.749, 9.463, 22.608], [6.45, 7.688, 14.467], [0.241, 5.893, 13.432], [4.418, 4.447, 16.771], [5.901, 6.049, 16.006], [6.551, 3.713, 19.94], [10.139, 3.936, 14.927], [6.283, 7.706, 19.438], [2.035, 9.094, 17.166], [8.638, 0.347, 16.559], [10.352, 1.364, 15.343], [0.319, 2.297, 12.913], [2.18, 0.457, 14.643], [4.183, 7.871, 13.369], [10.314, 9.894, 12.164], [10.677, 7.348, 17.367], [2.844, 3.97, 19.202], [4.238, 4.213, 13.219]]}, "notes_on_the_results": {"known_limit": "Where our DFT code holds a lanthanide's 4f shell in the core, it uses pslibrary's PAW files with an added f projector. That projector was set by agreement with VASP, so a repeat in VASP isn't wholly independent. "}, "run_times": ["melt and quench of 2 cells with the learned potential PET-MAD, 64 runs (161 atoms): 2,015 to 6,331 s each on 4 vCPUs (AMD EPYC, Intel Xeon).", "r²SCAN relaxation in our DFT code, 127 runs (161 atoms): 126 to 974 s each on 16 vCPUs (AMD EPYC, Intel Xeon).", "HSE06 single point in our DFT code, 4 runs (161 atoms): 677 to 1,255 s each on 16 vCPUs (AMD EPYC, Intel Xeon)."]}